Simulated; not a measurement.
{"formula": "Mn3Ge", "space_group": "Pm-3m", "property": "magnetic ground state among collinear orders", "method": {"name": "r²SCAN", "program": "dft", "known_error": "On metals of V to Ni other than oxides and halides in our tests, it told rightly whether a magnet has a net moment or is an antiferromagnet in 82 of 96, made strong magnets' net moments 14% too large on average, and gave moments to 13 of 22 that have no magnetic order. Its competing phases and elements may have used one too. Put on one zero, their energies agreed within 0.13 meV per atom in nine of ten, but about one magnetic run in fifty ended in another state."}, "notes": ["The moments are spins alone, and a site's is that within a sphere whose radius is about 0.4 of its atom's shortest bond.", "A real form can lie above another if it is made at high pressure or temperature. DFT can also misrank two forms, as r²SCAN puts rutile above anatase, and hcp Co above bcc.", "r²SCAN can give a metal moments that are too large, or that the real one lacks, and can choose the wrong order.", "r²SCAN's large moments on Mn made several metals' volumes over 5% too large in our tests."], "caution": "Some of these results are doubtful; see the notes after them.", "values": {"magnetic_order": "antiferromagnetic", "kind_of_order_is_decided_in_this_method": true, "net_moment_μB_per_formula_unit": 0.0, "site_moments_μB": {"Mn": [3.51, -3.51, 3.32, -3.32], "Ge": [0.06, -0.06]}, "list_of_orders": [{"order": "spins opposed in 2/3 of the Mn–Mn pairs at 2.67 Å and none at 3.78 Å", "energy_meV_per_magnetic_atom": -101}, {"order": "the ground state's order (spins opposed in 1/3 of the Mn–Mn pairs at 2.67 Å and 1/3 at 3.78 Å)", "energy_meV_per_magnetic_atom": -98}, {"order": "spins opposed in 2/3 of the Mn–Mn pairs at 2.67 Å and 1/3 at 3.78 Å", "energy_meV_per_magnetic_atom": -43}, {"order": "spins opposed in half of the Mn–Mn pairs at 2.67 Å and 2/3 at 3.78 Å", "energy_meV_per_magnetic_atom": -15.3}, {"order": "parallel spins", "energy_meV_per_magnetic_atom": 0}]}, "measured": ["Measured on Mn3Ge (D0_22, I4/mmm): saturation moment per atom 0.23 μB (298 K, composition Mn3.4Ge)."], "structure": {"cell": {"a": 3.809}, "sites": [["Mn", "3c", 0, 0.5, 0.5], ["Ge", "1a", 0, 0, 0]], "relaxed_in": "r²SCAN", "starting_structure": "a calculated one from the Materials Project"}, "ground_state": {"method": "r²SCAN", "program": "dft", "energy_above_hull_meV_per_atom": 21}, "notes_on_the_results": {"notes": ["By their coarse meshes of k-points, the list's energies can be several meV off.", "Another structure of this formula, one from our own calculations in space group I4/mmm, lies 15 meV per atom below the crystal.", "Spins are opposed in 1/3 of the Mn–Mn pairs at 2.69 Å and in 1/3 at 3.81 Å. The spins form (100) layers 1.9 Å apart, two up and two down.", "This is the lowest state found from six collinear starts. The list's distances and energies, per Mn, are from rougher runs with fewer k-points, on the structure relaxed from parallel spins. With the two compared states relaxed and with the full k-points, this state lies 115 meV per Mn below parallel spins. The order that is lowest in the list ends 11.9 meV per Mn above this one. The list leaves out further states, from +29 up.", "By our own fit to the orders' energies, the couplings compete. So a non-collinear order, which this search leaves out, may be lower.", "In its magnetic order, a distortion strains the crystal by up to 1.4% and shifts atoms by up to 0.07 Å, which is averaged out in the structure that is given."]}}